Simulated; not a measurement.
{"formula": "Sc3AlB4", "space_group": "Pmmm", "property": "relaxed structure and formation energy", "method": {"name": "r²SCAN", "program": "dft", "known_error": "On alloys and other crystals with few anions or none in our tests, it missed measured formation enthalpies by 0.05 eV per atom and volumes by 1.5% on average. Its competing phases and elements may have used any of our builds. Put on one zero, their energies agreed within 0.13 meV per atom in nine of ten, but about one magnetic run in fifty ended in another state."}, "notes": ["A learned potential took the relaxation's first steps, and DFT finished it. No distortion of lower symmetry was looked for, except any that an order of spins or orbitals brings, so the crystal may be unstable against one.", "The hull is built from a list of measured and predicted phases of these elements, in the same method. Most of those were relaxed by a learned potential and then loosely by DFT, which in a few left the potential's cell as it was.", "In our tests the cohesive energies of 22 transition metals missed by 0.4 eV per atom on average, and a compound carries its elements' errors in proportion.", "The states at the Fermi level are averaged over about 0.1 eV.", "A label such as Sc1 counts that element's sites, in the structure's order.", "The formation energy is relative to hcp Sc (ferromagnetic in r²SCAN, unlike the real metal; the moments lower that metal by about 40 meV per Sc atom), fcc Al and α-rhombohedral B.", "Our list of phases has no other structure of this formula, so none was compared."], "values": {"formation_energy_eV_per_atom": -0.76, "energy_above_hull_meV_per_atom": 36, "cohesive_energy_eV_per_atom": 5.82, "band_gap_eV": 0.0, "states_at_fermi_level_per_eV_per_atom": 0.26, "unenhanced_sommerfeld_coefficient_mJ_per_K2_per_mol_of_atoms": 0.61, "density_g_per_cm3": 3.5, "volume_Å3_per_atom": 12.16, "magnetic_order": "none", "dimensions_of_bonding": 3, "is_polar": false, "nearest_neighbours_Å": {"B–B": 1.8, "Sc–B": 2.5, "Al–B": 2.54}, "neighbours": {"Sc1": "12 B (4 at 2.51 and 8 at 2.55 Å) and 8 Sc (4 at 3.10, 2 at 3.16 and 2 at 3.57 Å)", "Sc2": "6 B (2 at 2.50 and 4 at 2.55 Å), 4 Al at 2.90 Å and 7 Sc at 3.10 to 3.57 Å", "Al": "2 B at 2.54 Å (180° apart), 8 Sc at 2.90 Å and 2 Al at 3.16 Å", "B1": "2 B at 1.80 Å (123° apart), 6 Sc (2 at 2.51 and 4 at 2.55 Å) and 1 Al at 2.54 Å", "B2": "3 B (2 at 1.80 and 1 at 1.83 Å) and 6 Sc (2 at 2.50 and 4 at 2.55 Å)"}, "lowest_mixture_of_other_formulas": [{"formula": "ScB2", "space_group": "P6/mmm", "share_of_atoms": 0.75, "formation_energy_eV_per_atom": -0.903, "structure_is_from": "the Materials Project"}, {"formula": "ScAl", "space_group": "Pbam", "share_of_atoms": 0.25, "formation_energy_eV_per_atom": -0.479, "structure_is_from": "OQMD"}], "energy_above_that_mixture_meV_per_atom": 36}, "structure": {"cell": {"a": 3.159, "b": 3.566, "c": 8.635}, "sites": [["Sc", "1a", 0, 0, 0], ["Sc", "2s", 0.5, 0, 0.3093], ["Al", "1g", 0, 0.5, 0.5], ["B", "2r", 0, 0.5, 0.2054], ["B", "2t", 0.5, 0.5, 0.1057]], "relaxed_in": "r²SCAN", "before_relaxation": {"source": "a calculated one from the Open Quantum Materials Database", "space_group": "Pmmm", "cell": {"a": 3.155, "b": 3.563, "c": 8.627}, "sites": [["Sc", "1a", 0, 0, 0], ["Sc", "2s", 0.5, 0, 0.309], ["Al", "1g", 0, 0.5, 0.5], ["B", "2r", 0, 0.5, 0.2052], ["B", "2t", 0.5, 0.5, 0.1057]]}}, "notes_on_the_results": {"notes": ["The relaxed crystal is itself among the listed phases, one from OQMD.", "No lower state came from starting with parallel spins."]}, "run_times": {"relaxation_and_ground_state": ["The learned potential PET-MAD, first guess at the structure, which DFT may not use (8 atoms): 10 s on 4 vCPUs (Intel Xeon).", "r²SCAN single point, 5 runs (8 atoms): from 8 s (336 k-points, light settings) to 10 s (336 k-points, spin-polarised, light settings) on 4 vCPUs (AMD EPYC), summing to 45 s.", "r²SCAN relaxation (8 atoms, 378 k-points, 6 steps): 9 s on 16 vCPUs (AMD EPYC).", "r²SCAN single point with band energies (8 atoms, 432 k-points, bands at 380 k-points): 7 s on 16 vCPUs (AMD EPYC).", "Together these used 7.9 vCPU-minutes."]}}